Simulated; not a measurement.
{"formula": "Rb2ZnNiF6", "space_group": "Fm-3m", "property": "band gap", "method": {"name": "HSE06, without phonons or spin–orbit coupling", "program": "dft", "known_error": "In our tests on 44 magnetic insulators of 3d metals, HSE06 missed the measured gap, mostly an edge of absorption, by 0.7 eV on average, and was usually too wide."}, "notes": ["Whether the gap is direct is judged in the zone of the magnetic cell, which is twice as large as the crystal's primitive cell and folds its bands.", "Excitations within a partly filled d shell can absorb light far below this gap.", "The remaining notes are on the crystal's structure and ground state.", "r²SCAN+U can choose the wrong magnetic order, or give one to a crystal that really has none."], "caution": "The crystal's structure or ground state is in some doubt; see the notes after the results.", "values": {"band_gap_eV": 6.04, "gap_type": "indirect", "least_direct_gap_eV": 6.15, "sizes_of_the_largest_moments_within_atomic_spheres_μB": {"Ni": 1.77}}, "structure": {"cell": {"a": 8.18}, "sites": [["Rb", "8c", 0.25, 0.25, 0.25], ["Zn", "4a", 0, 0, 0], ["Ni", "4b", 0.5, 0.5, 0.5], ["F", "24e", 0.251, 0, 0]], "relaxed_in": "r²SCAN+U (U = 2.4 eV on Ni)", "starting_structure": "a calculated one from the Alexandria database"}, "ground_state": {"method": "r²SCAN+U", "program": "dft", "energy_above_hull_meV_per_atom": 2, "band_gap_eV": 4.57, "magnetic_order": "antiferromagnetic"}, "notes_on_the_results": {"notes": ["The remaining notes are on the crystal's structure and ground state.", "In rougher runs, whose k-points may differ, another magnetic order lies only 0.9 meV per Ni above the one that is given, and has a gap in r²SCAN+U that is about 0.4 eV wider."]}, "run_times": {"this_property": ["HSE06 single point with band energies (20 atoms, 32 k-points, bands at 2 k-points, spin-polarised): 20 s on 16 vCPUs (AMD EPYC)."]}}